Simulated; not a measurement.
{"formula": "PuZnPO", "space_group": "R-3m", "property": "refractive index and optical absorption", "method": {"name": "r²SCAN by independent particles, moved to HSE06's gap, without excitons, local fields, phonons or spin–orbit coupling", "program": "dft", "known_error": "We have no test on magnets, and in our tests on 54 other crystals with direct gaps over 1.2 eV, it missed the refractive index measured below the gap by 3% on average."}, "notes": ["Spin–orbit coupling, which is left out, splits a partly filled f shell, and may change the gap and this spectrum markedly.", "The onsets share the error of HSE06's gap. We have no test on such magnets, and in our tests on four magnetic dioxides of actinides HSE06 missed the measured gap by 0.3 eV on average.", "The remaining notes are on the crystal's structure and ground state.", "A partly filled 5f shell has several states in r²SCAN, and a calculation can end in one that is up to 0.1 eV per atom above the lowest, with another gap and another ranking of the magnetic orders.", "r²SCAN puts the filled 5f levels of plutonium too high and the empty ones too low, so the real gap may be much wider than r²SCAN's.", "The ground state's two gaps alone don't show whether spin–orbit coupling has inverted the bands.", "r²SCAN can choose the wrong magnetic order, or give one to a crystal that really has none."], "caution": "Some of these results are doubtful; see the notes after them.", "values": {"refractive_index_at_long_wavelengths": 3.08, "electronic_permittivity": 9.5, "refractive_index_at_589_nm": 3.16, "refractive_index_at_589_nm_by_polarisation": {"across c": 3.13, "along c": 3.23}, "birefringence_at_long_wavelengths": 0.355, "birefringence_at_589_nm": 0.464, "abbe_number": null, "onset_of_direct_absorption_at_1_per_μm_eV": 1.58, "onset_above_band_gap_eV": 0.03, "onset_of_direct_absorption_at_10_per_μm_eV": 1.61, "direct_absorption_at_589_nm_per_μm": 11, "efficiency_of_an_ideal_solar_cell_0.5_μm_thick_by_direct_absorption_percent": 30.2}, "structure": {"cell": {"a": 3.947, "c": 30.783}, "sites": [["Pu", "6c", 0, 0, 0.1183], ["Zn", "6c", 0, 0, 0.3036], ["P", "6c", 0, 0, 0.3861], ["O", "6c", 0, 0, 0.1941]], "relaxed_in": "r²SCAN", "starting_structure": "a calculated one, made by putting other elements into a structure from the Materials Project or the Crystallography Open Database and relaxing it with the learned potential PET-OMat"}, "ground_state": {"method": "r²SCAN", "program": "dft", "energy_above_hull_meV_per_atom": 0, "magnetic_order": "antiferromagnetic"}, "notes_on_the_results": {"notes": ["Every transition is moved up by 1.29 eV, which makes the least direct gap 1.58 eV, as in HSE06. The band gap in HSE06 is 1.55 eV, and without phonons nothing is absorbed between the two.", "The transition across r²SCAN's least direct gap is weak: its Kane energy 2|p|²/m is 0.24 eV, as a mean over polarisations (0.06 across c and 0.61 along c). That is summed over the 2 transitions within about 0.03 eV of the lowest. The first transition at that point whose mean Kane energy is 1 eV or more lies 1.57 eV higher. But absorption is strong just above that gap, so the transition across the least direct gap doesn't describe the edge.", "Some polarisation reaches 1 per μm at 1.58 eV, and at 1.71 eV all of them do, a spread of 0.13 eV. By axis, it is first reached at 1.59 eV across c and 1.58 eV along c.", "Up to 9 eV, the mean ε₂, smoothed by 0.1 eV, has peaks of 6.2 at 1.7 eV and 11 at 5.8 eV.", "Light of 589 nm lies above the direct gap, so the index there is the real part of a complex one, which we haven't tested and which can change fast with the wavelength. The mean index doesn't rise from 656 nm to 486, where it is 3.09 and 3.06, so it has no Abbe number.", "Sunlight (AM1.5G) offers 27.4 mA/cm² above the band gap of 1.55 eV, of which a film 500 nm thick on a mirror, with no reflection at its front, absorbs 26.3. With only the radiative loss of a perfect absorber with that gap, a film's efficiency would be 30.2%. That is as uncertain as the absorption near the edge.", "The shift exceeds the gap that it corrects, so the strength of the absorption near the edge is uncertain. Where that absorption is strong, the index is uncertain too, even at long wavelengths. In a magnet one shift for all transitions is crude, and those within an ion's own shell, which colour many such crystals, are missing. Its magnetic order, with its orbitals, has less symmetry than the given structure, and so adds to any difference between polarisations. Domains, or warmth, would average that part out. With Pu, spin–orbit coupling could lower the edge by anything from almost nothing to about 1.2 eV, and no value from this spectrum is corrected for that. If p, d or f levels of Pu form a band edge, spin–orbit coupling mixes them, which can brighten a weak or forbidden transition, though not one that parity forbids, and can shrink the spread between polarisations. r²SCAN misplaces the f levels of Pu, so the transitions from or to them are unreliable.", "The order of its spins splits polarisations that the given structure makes alike, so the spread of the onsets is unsure, and the birefringence may owe something to that order.", "The remaining notes are on the crystal's structure and ground state.", "The ground state's moments on plutonium are the spins alone, without the orbital moments that spin–orbit coupling brings. The real moments on plutonium, and their order, may be quite different, or they may vanish.", "In its magnetic order, a distortion strains the crystal by up to 0.6% and shifts atoms by up to 0.02 Å, which is averaged out in the structure that is given."]}, "run_times": {"this_property": ["HSE06 single point with band energies (16 atoms, 30 k-points, bands at 7 k-points, spin-polarised): 20 min on 16 vCPUs (AMD EPYC).", "PBEsol+U single point, 2 runs (16 atoms, 12 k-points, spin-polarised): 30 s to 2.1 min each on 4 vCPUs (Intel Xeon).", "PBEsol+U search for the lowest filling of the orbitals (16 atoms, 12 k-points, spin-polarised, light settings): 8.2 min on 4 vCPUs (Intel Xeon).", "HSE06 single point with band energies, with its SCF unconverged, 2 runs (16 atoms, 30 k-points, bands at 7 k-points, spin-polarised): 96 s to 2.7 min each on 16 vCPUs (AMD EPYC).", "r²SCAN single point with independent-particle optics, 2 runs (16 atoms, 144 k-points, spin-polarised): 89 s (1 k-point for the optics, 68 empty bands) and 10 min (104 empty bands, k·p interpolation between the k-points) on 16 vCPUs.", "Together these used 10 vCPU-hours."]}}